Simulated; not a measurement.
{"formula": "NaCoPaO4", "space_group": "Imma", "property": "band gap", "method": {"name": "HSE06, without phonons or spin–orbit coupling, but for the values that name the coupling", "program": "dft", "known_error": "In our tests on 44 magnetic insulators of 3d metals, HSE06 missed the measured gap, mostly an edge of absorption, by 0.7 eV on average, and was usually too wide."}, "notes": ["Whether the gap is direct is judged in the zone of the magnetic cell, which is twice as large as the crystal's primitive cell and folds its bands.", "Excitations within a partly filled d shell can absorb light far below this gap.", "That is with the moments along c, and is only an estimate, since a magnet's band edges may be other states in the two methods.", "The remaining notes are on the crystal's structure and ground state.", "Few compounds of Pa have been made, so a missing competing phase is likelier than usual.", "r²SCAN+U can choose the wrong magnetic order, or give one to a crystal that really has none."], "structure": {"cell": {"a": 6.317, "b": 7.135, "c": 8.78}, "sites": [["Na", "4e", 0, 0.25, 0.6424], ["Co", "4c", 0.25, 0.25, 0.25], ["Pa", "4a", 0, 0, 0], ["O", "8h", 0, 0.0465, 0.2373], ["O", "8i", 0.2108, 0.25, 0.999]], "relaxed_in": "r²SCAN+U (U = 2.3 eV on Co)", "starting_structure": "a calculated one from the Alexandria database"}, "values": {"band_gap_eV": 4.42, "gap_type": "direct", "least_direct_gap_eV": 4.42, "band_gap_with_spin_orbit_eV": 4.26, "sizes_of_the_largest_moments_within_atomic_spheres_μB": {"Co": 2.64}}, "ground_state": {"method": "r²SCAN+U", "program": "dft", "energy_above_hull_meV_per_atom": 95, "band_gap_eV": 3.1, "band_gap_with_spin_orbit_eV": 2.94, "magnetic_order": "antiferromagnetic"}, "notes_on_the_results": {"notes": ["The gap with spin–orbit coupling is HSE06's, less the 0.16 eV that the coupling takes from the gap in r²SCAN+U on this structure."]}, "run_times": {"this_property": ["HSE06 single point with band energies (28 atoms, 3×3×3 k-mesh, bands at 7 k-points, spin-polarised): 9.9 min on 16 vCPUs (Intel Xeon)."]}}